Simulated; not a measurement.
{"formula": "CsNaZrSe3", "space_group": "Cmcm", "property": "orbital make-up of the electronic states", "method": {"name": "r²SCAN+rVV10, with Löwdin's projections of the states", "program": "our DFT code", "known_error": "In our tests on 61 crystals, our DFT code and VASP agreed within 0.05 eV on a centre and 1 point on a share nine times in ten, but another choice of orbitals often changes a share by 10 to 60% of itself, and typically moves a centre by 0.1 eV, or by 0.3 for an early metal's d and 0.7 for a metal's p."}, "notes": ["Our DFT code projects the states on free atoms' orbitals, made orthogonal by Löwdin's method, and our own script averages over energy, so counts and shares are approximate.", "A shell's centre is the mean energy of the middle 80% of its filled states, over all its element's atoms, and its marks are the means around their 10% and 90% points. Its count includes its share of the bonds, so a formally empty shell has one too.", "Energies are from the valence-band top, and states are counted down to −17 eV. A shell may have gaps between its marks, so its centre is a mean and needn't be a level. Weight in a distant band can pull a mark far out, and the centre too.", "The shares of the highest filled and the lowest empty state are means over any states that are degenerate with them. Those within 0.3 eV can differ, since a flatter band nearby can outweigh that state.", "The rest of the states lies in shells that aren't named, such as most elements' outer s, or in no orbital, as between the atoms. Most metals' empty p shells aren't projected on, so their neighbours' counts and shares take in part of that weight.", "The empty d shell of Cs isn't projected on, so the other atoms' shares take in part of that weight.", "These states are calculated without spin–orbit coupling, which would split Cs 5p and Se 4p.", "The remaining notes are on the crystal's structure and ground state.", "The gap in r²SCAN+rVV10 is typically 20 to 30% too narrow, by our tests."], "structure": {"cell": {"a": 7.604, "b": 13.84, "c": 7.332}, "sites": [["Cs", "4c", 0, 0.2409, 0.25], ["Na", "4c", 0, 0.9319, 0.25], ["Zr", "4c", 0, 0.5533, 0.25], ["Se", "4c", 0, 0.7306, 0.25], ["Se", "8e", 0.2653, 0, 0]], "relaxed_in": "r²SCAN+rVV10", "starting_structure": "a calculated one from the Alexandria database"}, "values": {"filled_shells": {"Cs 5p": {"electrons_per_atom": 6.0, "centre_eV": -7.86, "lower_mark_eV": -8.0, "upper_mark_eV": -7.8}, "Zr 4d": {"electrons_per_atom": 2.7, "centre_eV": null, "lower_mark_eV": null, "upper_mark_eV": -1.0}, "Se 4p": {"electrons_per_atom": 4.9, "centre_eV": -1.54, "lower_mark_eV": -2.9, "upper_mark_eV": -0.4}}, "shares_within_0.3_eV_of_the_valence_band_top_percent": {"Se 4p": 97, "Zr 4d": 1, "the rest": 2}, "shares_within_0.3_eV_of_the_conduction_band_bottom_percent": {"Zr 4d": 81, "Se 4p": 9, "the rest": 10}, "shares_of_the_highest_filled_state_percent": {"Se 4p": 98, "the rest": 2}, "shares_of_the_lowest_empty_state_percent": {"Zr 4d": 83, "Se 4p": 5, "the rest": 12}}, "ground_state": {"method": "r²SCAN+rVV10", "program": "our DFT code", "energy_above_hull_meV_per_atom": 40, "magnetic_order": "none"}, "notes_on_the_results": {"notes": ["Part of Zr 4d lies far down, among the s bands, which pull its lower mark down to −7.9 eV, and can pull its centre too, which comes out at −2.20 eV, so neither is given as a value.", "The highest energy at which Cs 5p holds most of the states is −7.70 eV, and the next band begins 4.05 eV above that."]}, "run_times": {"this_property": ["Our DFT code, r²SCAN+rVV10 single point with density of states (12 atoms, 4×4×4 k-mesh, 648-point k-mesh for the density of states): 40 s on 16 vCPUs (Intel Xeon)."]}}